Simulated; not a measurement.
{"formula": "NdTe2", "space_group": "P4/nmm", "property": "the band gap in the modified Becke–Johnson potential, a semilocal stand-in for a hybrid", "method": {"name": "the mBJ potential, starting from the crystal as relaxed in r²SCAN+rVV10", "program": "VASP 6.6.1", "run_in": "mBJ", "in_general": "Tran and Blaha's potential (2009) is made for gaps. It is self-consistent on the ground state's structure and magnetic order, without spin–orbit coupling. In our tests against measured gaps, it erred by 0.2 eV without bias for 29 common s–p semiconductors, where r²SCAN was 0.55 too low. mBJ averaged 0.7 too low for wide-gap insulators, 0.4 for empty d shells and 1.3 for copper(I). Open d shells can be far off. VASP gives the potential and its levels, and our own scripts find the band edges.", "caveats": ["The authors of mBJ fitted its two parameters to the measured band gaps of 23 solids, and this crystal may have been among them.", "Our PAW files hold the 4f electrons of Nd in the core, as those of a trivalent ion, so its 4f moments and levels are left out unless a method treats that shell by name."]}, "structure": {"origin_choice": 2, "cell": {"a": 4.498, "c": 9.087}, "sites": [["Nd", "2c", 0.25, 0.25, 0.2711], ["Te", "2a", 0.75, 0.25, 0], ["Te", "2c", 0.25, 0.25, 0.6305]], "relaxed_in": "r²SCAN+rVV10", "starting_structure": "a calculated one from the Materials Project"}, "values": {"band_gap_in_mBJ_in_eV": 0, "excess_of_the_least_direct_gap_over_the_band_gap_in_mBJ_in_eV": null}, "notes_on_the_results": {"notes": ["Band gap in mBJ, by VASP, on the structure that r²SCAN+rVV10 gave: none, so it is a metal.", "The potential's strength c, which follows from the cell's mean of |∇ρ|/ρ, is 1.18. Becke and Johnson's own potential has c = 1.", "Band gap in r²SCAN+rVV10 itself, by our DFT code in the ground state: none, so it is a metal."]}, "run_times": {"this_calculation": ["VASP, mBJ ground state and band-edge search (6 atoms, 128 k-points): 58 s on 16 vCPUs (Intel Xeon)."]}}